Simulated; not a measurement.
{"formula": "Pt2CuSn", "space_group": "Pmmn", "property": "orbital make-up of the electronic states", "method": {"name": "r²SCAN, with Löwdin's projections of the states", "program": "our DFT code", "known_error": "In our tests on 61 crystals, our DFT code and VASP agreed within 0.05 eV on a centre and 1 point on a share nine times in ten, but another choice of orbitals often changes a share by 10 to 60% of itself, and typically moves a centre by 0.1 eV, or by 0.3 for an early metal's d and 0.7 for a metal's p."}, "notes": ["Our DFT code projects the states on free atoms' orbitals, made orthogonal by Löwdin's method, and our own script averages over energy, so counts and shares are approximate.", "A shell's centre is the mean energy of the middle 80% of its filled states, over all its element's atoms, and its marks are the means around their 10% and 90% points. Its count includes its share of the bonds, so a formally empty shell has one too.", "Energies are from the Fermi level, and states are counted down to −12 eV, or −17 for Sn 5s and Sn 5p. A shell may have gaps between its marks, so its centre is a mean and needn't be a level. Weight in a distant band can pull a mark far out, and the centre too.", "Densities of states are of both spins, and are converged to about 5%, except beside narrow peaks and in dips. Those at the Fermi level are averaged over about 0.1 eV, so beside a steep edge they take in its tail.", "The rest of the states lies in shells that aren't named, such as most elements' outer s, or in no orbital, as between the atoms. Most metals' empty p shells aren't projected on, so their neighbours' counts and shares take in part of that weight.", "These states are calculated without spin–orbit coupling, which would split Pt 5d and Sn 5p."], "caution": "The crystal's structure or ground state is in some doubt; see the notes after the results.", "values": {"filled_shells": {"Pt 5d": {"electrons_per_atom": 9.1, "centre_eV": -3.63, "lower_mark_eV": -5.9, "upper_mark_eV": -1.5}, "Cu 3d": {"electrons_per_atom": 9.8, "centre_eV": -2.77, "lower_mark_eV": -4.4, "upper_mark_eV": -1.6}, "Sn 5s": {"electrons_per_atom": 1.4, "centre_eV": -8.88, "lower_mark_eV": -10.8, "upper_mark_eV": -2.7}, "Sn 5p": {"electrons_per_atom": 2.8, "centre_eV": -4.89, "lower_mark_eV": -7.4, "upper_mark_eV": -1.1}}, "states_at_the_fermi_level_per_eV_per_atom": 0.29, "mean_states_per_eV_per_atom_in_ranges_from_the_fermi_level": {"−1.5 to 0 eV": 0.48, "−0.3 to 0 eV": 0.3, "0 to 0.3 eV": 0.29, "0 to 1.5 eV": 0.34}, "shares_at_the_fermi_level_percent": {"Pt 5d": 38, "Sn 5p": 25, "Cu 3d": 10, "Sn 5s": 6, "the rest": 20}, "states_at_the_fermi_level_per_eV_per_atom_of_its_element": {"Pt 5d": 0.22, "Cu 3d": 0.12, "Sn 5s": 0.075, "Sn 5p": 0.29}}, "structure": {"origin_choice": 2, "cell": {"a": 4.617, "b": 5.647, "c": 4.782}, "sites": [["Pt", "4e", 0.25, 0.4998, 0.2007], ["Cu", "2a", 0.25, 0.25, 0.7125], ["Sn", "2b", 0.25, 0.75, 0.6944]], "relaxed_in": "r²SCAN", "starting_structure": "a calculated one from the Alexandria database"}, "ground_state": {"method": "r²SCAN", "program": "our DFT code", "energy_above_hull_meV_per_atom": 55, "magnetic_order": "none"}, "notes_on_the_results": {"notes": ["Within 1.5 eV of the Fermi level the density of states, per eV and atom and averaged over about 0.1 eV, is highest (1.29) at the lower end of that range. Within 1.5 eV of the Fermi level it is lowest (0.29) at the Fermi level.", "The remaining notes are on the crystal's structure and ground state.", "Another structure of this formula, one from Alexandria in space group I4/mmm, lies 12 meV per atom below the crystal."]}, "run_times": {"this_property": ["Our DFT code, r²SCAN single point with density of states (8 atoms, 448 k-points, 2,352-point k-mesh for the density of states): 23 s on 16 vCPUs (AMD EPYC)."]}}